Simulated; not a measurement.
{"formula": "TiRh", "space_group": "Cmcm", "property": "electric field gradients and quadrupole couplings", "method": {"name": "r²SCAN", "program": "dft", "known_error": "In our tests on 74 crystals, 83 quadrupole couplings of various elements lay typically 10% from the measured ones, and within 25% four times in five, though small ones can be far off."}, "notes": ["The gradients are for atoms at rest. Vzz is the tensor's principal value of largest size. A coupling is the size of eQVzz/h, for the isotope's tabulated quadrupole moment Q (Stone, IAEA, INDC(NDS)-0833, 2021). A site's number counts its element's sites in the structure's order."], "caution": "Some of these results are doubtful; see the notes after them.", "values": {"sites": {"Ti1": {"Vzz_1e21_V_per_m2": 1.31, "asymmetry": 0.44, "Vzz_axis": "along c", "isotope": "49Ti", "quadrupole_coupling_size_MHz": 7.83, "highest_NQR_line_MHz": 1.65}, "Ti2": {"Vzz_1e21_V_per_m2": 1.52, "asymmetry": 0.49, "Vzz_axis": "along a", "isotope": "49Ti", "quadrupole_coupling_size_MHz": 9.06, "highest_NQR_line_MHz": 1.89}, "Rh1": {"Vzz_1e21_V_per_m2": -5.11, "asymmetry": 0.31}, "Rh2": {"Vzz_1e21_V_per_m2": -3.03, "asymmetry": 0.43}}}, "structure": {"cell": {"a": 3.026, "b": 18.694, "c": 4.264}, "sites": [["Ti", "4c", 0, 0.0603, 0.25], ["Ti", "4c", 0, 0.8035, 0.25], ["Rh", "4c", 0, 0.4425, 0.25], ["Rh", "4c", 0, 0.6692, 0.25]], "relaxed_in": "r²SCAN", "starting_structure": "a guess, made by putting other elements into another crystal's structure, and relaxing or resizing it with learned potentials"}, "ground_state": {"method": "r²SCAN", "program": "dft", "energy_above_hull_meV_per_atom": 0, "magnetic_order": "none"}, "notes_on_the_results": {"notes": ["At Rh1 and Rh2, a coarser mesh of k-points may change the gradient by up to a quarter, or by 0.04 × 10²¹ V/m² where it is small.", "The remaining notes are on the crystal's structure and ground state.", "Learned potentials relaxed some other structures of this formula and put them higher, and DFT didn't calculate them, so one may still be lower."]}, "run_times": {"this_property": ["r²SCAN single point with electric field gradients, 2 runs (8 atoms): 14 s (1,800 k-points) and 25 s (3,600 k-points) on 16 vCPUs (AMD EPYC)."]}}